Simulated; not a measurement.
{"formula": "Pd3InO6", "space_group": "Cmmm", "property": "magnetic ground state among collinear orders", "method": {"name": "r²SCAN", "program": "dft", "known_error": "On oxides and halides that come out as metals without a U in our tests, it told rightly whether a magnet has a net moment or is an antiferromagnet in 25 of 44, and gave moments to 32 of 38 that have no magnetic order. Its competing phases and elements may have used any of our builds. Put on one zero, their energies agreed within 0.13 meV per atom in nine of ten, but about one magnetic run in fifty ended in another state."}, "notes": ["The moments are spins alone, and a site's is that within a sphere whose radius is about 0.4 of its atom's shortest bond.", "A label such as Pd2 counts that element's sites, in the structure's order.", "Without a U, r²SCAN can turn an insulating oxide or halide with moments into a metal.", "r²SCAN can give a metal moments that are too large, or that the real one lacks, and can choose the wrong order."], "caution": "Some of these results are doubtful; see the notes after them.", "values": {"magnetic_order": "antiferromagnetic", "kind_of_order_is_decided_in_this_method": true, "net_moment_μB_per_formula_unit": 0.0, "site_moments_μB": {"Pd2": [0.22, -0.22], "O2": [0.06, -0.06]}, "list_of_orders": [{"order": "the ground state's order (spins opposed in all of the Pd2–Pd2 pairs at 3.52 Å and all at 4.99 Å)", "energy_meV_per_magnetic_atom": -7.0}, {"order": "spins opposed in all of the Pd2–Pd2 pairs at 3.52 Å and none at 4.99 Å", "energy_meV_per_magnetic_atom": -6.4}, {"order": "parallel spins", "energy_meV_per_magnetic_atom": 0}, {"order": "spins opposed in none of the Pd2–Pd2 pairs at 3.52 Å and all at 4.99 Å", "energy_meV_per_magnetic_atom": 1.0}]}, "structure": {"cell": {"a": 7.031, "b": 9.973, "c": 3.31}, "sites": [["Pd", "2a", 0, 0, 0], ["Pd", "4f", 0.25, 0.25, 0.5], ["In", "2b", 0.5, 0, 0], ["O", "4j", 0, 0.3499, 0.5], ["O", "8p", 0.2108, 0.1281, 0]], "relaxed_in": "r²SCAN", "starting_structure": "a calculated one from the Alexandria database"}, "ground_state": {"method": "r²SCAN", "program": "dft", "energy_above_hull_meV_per_atom": 20}, "notes_on_the_results": {"notes": ["By their coarse meshes of k-points, the list's energies can be several meV off.", "Spins are parallel out to 3.31 Å, and opposed in all of the Pd2–Pd2 pairs at 3.52 Å and in all at 4.83 Å. The spins form alternating (110) layers, 2.9 Å apart.", "This is the lowest state found from ten collinear starts. The list's distances and energies, per magnetic atom, are from rougher runs with fewer k-points, on the structure relaxed from parallel spins. With the two compared states relaxed and with the full k-points, this state lies 6.7 meV per magnetic atom below parallel spins. The list leaves out the state without moments, which lies at +1.5. The atoms that count as magnetic here are 2/3 of the Pd."]}}